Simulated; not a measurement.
{"formula": "YBi2InO6", "space_group": "P2_1/c", "property": "effective masses", "method": {"name": "r²SCAN without spin–orbit coupling or phonons, as the bare bands' conductivity masses, averaged over each edge's carriers at 300 K", "program": "The DFT code and BoltzTraP2 26.3.1"}, "notes": ["A carrier's mass is the harmonic mean over directions.", "The distance to the next band is the least at one k-point, among the states within 0.1 eV of the edge.", "Spin–orbit coupling on its heavy atoms can change the masses markedly.", "Coordinates of k are in the reciprocal axes of the conventional cell.", "The remaining notes are on the crystal's structure and ground state.", "With spin–orbit coupling a gap in r²SCAN is usually too narrow, so it needn't be nearer the real one than the gap without."], "caution": "Some of these results are doubtful; see the notes after them.", "values": {"electron_mass_mₑ": 0.86, "electron_masses_by_direction_mₑ": {"along b": 0.61, "at 3° from c": 0.62, "at 3° from the normal to the bc plane": 4.7}, "electron_density_of_states_mass_mₑ": 1.2, "effective_density_of_conduction_states_at_300_K_per_cm3": 3.3e+19, "conduction_bottom_at": "Γ", "distance_to_the_next_conduction_band_eV": 0.6, "hole_mass_mₑ": 3.4, "hole_masses_by_direction_mₑ": {"along b": 2.2, "at 7° from c": 3.1, "at 7° from the normal to the bc plane": 9.1}, "hole_density_of_states_mass_mₑ": 6.6, "effective_density_of_valence_states_at_300_K_per_cm3": 4.2e+20, "valence_top_at": "zone-boundary point k = (0.5, 0, 0)", "distance_to_the_next_valence_band_eV": 0.0}, "structure": {"cell": {"a": 5.666, "b": 6.14, "c": 10.007, "beta": 124.36}, "sites": [["Y", "2a", 0, 0, 0], ["Bi", "4e", 0.2351, 0.0351, 0.7475], ["In", "2d", 0.5, 0, 0.5], ["O", "4e", 0.1117, 0.1774, 0.4399], ["O", "4e", 0.2729, 0.6872, 0.4354], ["O", "4e", 0.3957, 0.0491, 0.2554]], "relaxed_in": "r²SCAN", "starting_structure": "a calculated one from the Alexandria database"}, "ground_state": {"method": "r²SCAN", "program": "dft", "energy_above_hull_meV_per_atom": 57, "magnetic_order": "none"}, "notes_on_the_results": {"notes": ["HSE06 puts the valence top near k = (0.33, 0, 0), so the holes' masses may differ from these.", "The remaining notes are on the crystal's structure and ground state.", "Without spin–orbit coupling, a wide gap in r²SCAN of an oxide of Bi is typically within about 10% of the measured edge of absorption."], "on_the_method": {"known_error": "We have no test on bands as narrow as its holes', whose masses depend strongly on the functional, and whose real carriers often hop as small polarons."}}, "run_times": {"this_property": ["r²SCAN single point with band energies, 5 runs (20 atoms, 36 k-points): from 11 s (bands at 63 k-points) to 27 s (bands at 320 k-points) on 16 vCPUs (AMD EPYC), summing to 1.7 min.", "r²SCAN single point with band energies (20 atoms, 36 k-points, bands at 1 k-point): 15 s on 4 vCPUs (AMD EPYC).", "BoltzTraP2, band interpolation and Boltzmann transport (20 atoms, 6 bands, 572 irreducible k-points): 8 s on 4 vCPUs (AMD EPYC).", "Together these used 29 vCPU-minutes."]}}